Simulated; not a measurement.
{"formula": "Sc2FeAl3", "space_group": "P6_3/mmc", "property": "magnetocrystalline anisotropy and orbital moments", "method": {"name": "r²SCAN with spin–orbit coupling, in the projected form, by second variation, summed by tetrahedra, without the spins' canting", "program": "dft", "known_error": "On 20 ferromagnetic metals in our tests, given their measured structures and orders, it had the measured easy direction for 16 and the anisotropy constant within a factor of two for 10, but another order can reverse its sign. r²SCAN has no unique form for spins that can tilt. On 60 random magnets with small cells, in the DFT code but with smearing, older PAW data and coarser k-meshes, the spin–orbit part in its multicollinear form, which we trust less, differed from the projected form's by a median of 21%, and had the other sign for 6."}, "notes": ["The anisotropy is for 0 K, and includes the dipolar energy. We haven't tested the orbital moments against measurements.", "The remaining notes are on the crystal's structure and ground state.", "r²SCAN can give a metal moments that are too large, or that the real one lacks, and can choose the wrong order."], "caution": "The crystal's structure or ground state is in some doubt; see the notes after the results.", "values": {"anisotropy_constant_MJ_per_m3": 0.067, "anisotropy_energy_meV_per_magnetic_atom": 0.043, "easy_axis": "[120]", "hard_axis": "c", "direction_is_clear_of_the_k_point_error": true, "orbital_moments_μB": {"spins along [120]": {"Sc": -0.004, "Fe": 0.058}, "spins along a": {"Sc": 0.0, "Fe": 0.058}}}, "structure": {"cell": {"a": 5.311, "c": 8.407}, "sites": [["Sc", "4f", "1/3", "2/3", 0.0575], ["Fe", "2a", 0, 0, 0], ["Al", "6h", 0.8341, 0.6682, 0.25]], "relaxed_in": "r²SCAN", "starting_structure": "a calculated one from the Open Quantum Materials Database"}, "ground_state": {"method": "r²SCAN", "program": "dft", "energy_above_hull_meV_per_atom": 0, "magnetic_order": "antiferromagnetic"}, "notes_on_the_results": {"notes": ["In the calculated order, spins are opposed in all of the Fe–Fe pairs at 4.20 Å and in 2/3 at 5.31 Å. The real crystal's pattern can be another.", "Spin–orbit coupling is added to the collinear state by second variation. In r²SCAN the spin moments within atomic spheres are Sc ±0.10, Fe ±2.55 μB.", "The easiest direction is [120]. Spins along a cost 0.043 meV per magnetic atom more, and along c, the hardest, 0.168. The barrier between the first two is K = 0.067 MJ/m³, to within about 0.011 from the k-points and how they are summed. The order has less symmetry than the crystal, and this is for the domain whose spins are reversed by the shortest step along [110] and kept by that along a.", "In meV per magnetic atom, the energy along a less that along [120] is made of +0.045 from spin–orbit coupling in second variation with smearing, −0.004 from removing the smearing and +0.002 from the dipolar fields between the atoms (without a sample's shape). Half the change in each element's spin–orbit energy is Sc +0.014, Fe +0.029, Al +0.002. That splits what two elements cause together equally between them, and would add up to the first part if second order were exact.", "Orbital moments are means over a site's atoms, projected on orthogonalised (Löwdin) atomic orbitals, in second variation, and positive where parallel to the atom's spin.", "The dipolar part is summed over the spin density of the run without spin–orbit coupling. It leaves out each atom's field on itself, taking an atom to be all the points that lie nearest to it. With touching spheres as the atoms, it would be +0.003 meV per magnetic atom, in place of +0.002.", "In its projected form, r²SCAN sees the spin density only along the direction that is being tested, so a tilt of the spins away from that direction has no exchange field. Symmetry lets the spins cant when they lie along some of these directions. The projected form leaves out the energy of that canting, which can exceed the whole anisotropy, and reverse its sign.", "The finest k-mesh has 864 points. The directions' energies are summed on it by tetrahedra, which have no smearing but converge more slowly with the k-mesh. The density, the spin and orbital moments and the elements' shares have a Gaussian smearing of 0.1 eV. The PAW data and the cutoff, of 561 eV, are the defaults of the DFT code.", "The remaining notes are on the crystal's structure and ground state.", "In its magnetic order, a distortion strains the crystal by up to 0.2% and shifts atoms by up to 0.01 Å, which is averaged out in the structure that is given."]}, "run_times": {"this_property": ["r²SCAN single point (24 atoms, 108 k-points, spin-polarised): 58 s on 8 vCPUs (Intel Xeon).", "NumPy and SciPy, dipolar sum over the spin density: 15 s on 8 vCPUs (Intel Xeon).", "r²SCAN single point with force-theorem magnetic anisotropy, continued from the converged state (24 atoms, 108 k-points, 864-point k-mesh for the non-self-consistent bands, spin-polarised): 12 min on 8 vCPUs (Intel Xeon).", "Together these used 1.7 vCPU-hours."]}}